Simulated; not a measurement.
{"formula": "NdCdTl", "space_group": "P6_3/mmc", "property": "phonon-limited electrical resistivity", "method": {"name": "An attempt at harmonic phonons and their coupling to the electrons by linear response in r²SCAN, without spin–orbit coupling", "program": "our DFT code", "known_error": "In our tests, several metals that have been made had an imaginary phonon in PBEsol, and of the 48 that didn't, three had one in r²SCAN."}, "notes": ["The run wasn't on the structure given, but on the one to which it relaxes again in r²SCAN without moments.", "The remaining notes are on the crystal's structure and ground state.", "A real form can lie above another if it is made at high pressure or temperature. DFT can also misrank two forms, as r²SCAN puts rutile above anatase, and hcp Co above bcc.", "Nd is calculated as trivalent, with its 4f electrons held in the core, so their moment and levels are left out. Its PAW file is pslibrary's, regenerated with an added f projector that was set by agreement with VASP.", "The ground state's values with spin–orbit coupling are our DFT code's without it, plus the changes that VASP finds in r²SCAN, since our DFT code can't add it with our PAW files that hold 4f electrons in the core."], "caution": "The crystal's structure or ground state is in some doubt; see the notes after the results.", "structure": {"cell": {"a": 4.952, "c": 7.584}, "sites": [["Nd", "2a", 0, 0, 0], ["Cd", "2c", "1/3", "2/3", 0.25], ["Tl", "2d", "1/3", "2/3", 0.75]], "relaxed_in": "r²SCAN", "starting_structure": "a calculated one from the Materials Project"}, "values": {"resistivity_300K_microohm_cm": null}, "ground_state": {"method": "r²SCAN", "program": "our DFT code", "energy_above_hull_meV_per_atom": 54, "magnetic_order_without_4f_moments": "ferromagnetic", "kind_of_order_is_decided_in_this_method": false}, "notes_on_the_results": {"notes": ["No value is given. The ground state has moments, which a run in PBEsol didn't keep, and this calculation is of the crystal without them.", "In r²SCAN it has an imaginary harmonic phonon, of 9.7i meV at Γ. The crystal may distort, or be held by its atoms' own motion, or the functional may be wrong. In that phonon, Cd has 71% of the atoms' mean square displacement and Tl 28%. That displacement is 100% along c. Of the mean square motion between Cd and its nearest neighbours (Tl), nearly all is across the bonds.", "The remaining notes are on the crystal's structure and ground state.", "The crystal lies 54 meV per atom above another structure of this formula, one from OQMD in space group P6_3mc.", "The magnetic order is undecided, since a rougher run with opposed spins, which are slight within the atomic spheres, ended near or below parallel spins and wasn't followed up. DFT often gives a metal weak moments, outside its 4f shells, that the real one lacks, so this one's may not be real. In the real crystal, ordered 4f spins can induce such weak moments, and set their order."]}, "run_times": {"this_property": ["Our DFT code, r²SCAN single point, 2 runs (6 atoms): 3 s (75 k-points) and 7 s (700 k-points) on 4 vCPUs (AMD EPYC).", "Our DFT code, r²SCAN relaxation (6 atoms, 320 k-points, 5 steps): 9 s on 4 vCPUs (AMD EPYC).", "Our DFT code, r²SCAN DFPT electron–phonon coupling with its ground state, Boltzmann resistivity and Eliashberg equations, stopped early after an imaginary phonon (6 atoms, 144 k-points, 18-point q-mesh): 3.3 min on 16 vCPUs (Intel Xeon).", "Together these used 54 vCPU-minutes."]}}